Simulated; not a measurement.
{"capacitor": "A film of polar (Pca2₁) ZrO₂ (001), 8 cation planes thick, at the polar bulk's lattice, between Mo(110) electrodes, with 1/2 O removed and 1/2 N added for each outermost cation at the top face", "model": "It's a periodic stack at 0 K, which starts as one domain with abrupt, coherent interfaces, though the search may move their outermost anions. One slab of the electrode joins the film's top to the next image's bottom, which shorts the capacitor. The cell's area is 80.0 Å², each plane has 6 of the film's cations, and the electrodes are strained onto it. Unless a change is named, the film starts stoichiometric, with each face ending in half of a plane of O, one for each outermost cation. Polarisation is counted from the cubic fluorite's, with every O kept between its two planes of cations.", "method": "Plane-wave PAW DFT in VASP 6.6.1 at 520 eV, with 2 irreducible k-points, Gaussian smearing of 0.15 eV and no spin. For each face the learned potential PET-MAD proposed structures, from a basin-hopping search of the registry and the outermost atoms' places, at one orientation of the electrode. Where it found several low ones, they were ranked by three DFT steps each, in a film of 6 cation planes whose middle was held as in the bulk. The whole stack's atoms and its third cell vector were then relaxed in r²SCAN+rVV10, with PET-MAD proposing the steps. Every other method is a single point on that structure. A barrier is the distance from the Fermi level to the film's band edge, extrapolated to its outermost cations along the straight line of the electrostatic potential at its middle's atoms, whose slope is the field. In a polar (001) fluorite that line is fitted with a tail from each face, which falls to 31% a plane, so its field is the one that the middle would have without the faces' distortions. r²SCAN+rVV10's edges are those of a crystal that repeats the film's middle, on a Γ-centred mesh and without spin–orbit coupling. Each other method's edges are those, moved by its difference from r²SCAN+rVV10 in the bulk. r²SCAN+rVV10, PBEsol, LDA and RPBE, whose gaps are too small, are each self-consistent in the whole stack, as is TASK, whose gap is wider. The values with HSE06's edges keep r²SCAN+rVV10's potential and Fermi level in the stack. The polarisation is the Berry phase of the crystal that repeats the middle, and the displacement field adds the electrons' response to the film's field, by PBEsol's optical permittivity. A layer's offset is null where it lacks a fifth or more of the bulk's anions. A contact is a pair within 1.2 times the sum of its covalent radii, and isn't a bond where anions lie between two metals.", "known_errors": "These ideal interfaces miss our marks against measured ones, which are rough, oxidised and full of defects. Our 52 barriers with HSE06's edges are a mean of 0.6 eV (28%) off, counting three that we couldn't calculate as wholly wrong, and their changes between electrodes 0.47 eV (94%), with 71% of signs right. In GaN the Fermi level always came out too near the valence band, by up to 1.2 eV. In our own tests, HSE06 in the whole stack differed from its edges alone by a mean of 0.15 eV, and by up to 0.7 (25%). An electrode twice as thick moved two stacks' barriers by up to 0.07 eV (3%), and Quantum ESPRESSO matched VASP's PBEsol barriers to a mean of 0.01 eV (under 1%). The barriers' changes on switching also miss our mark. Eight are a mean of 0.7 eV (130%) from measured ones, which is worse than guessing no change. SrRuO₃'s screening length on BaTiO₃ is 2.1 and 3.4 times two measured ones. An electrode twice as thick moved two stacks' changes by 0.05 eV (14 and 10%). The four built-in voltages that we checked against measurements were a mean of 1.3 V (about 190%) off, and two had the wrong sign. These energies have no measured values to be checked against. Faces of nearly the same energy can have very different barriers, and the search can miss a lower one. Between HfO₂, Hf₀.₅Zr₀.₅O₂ and ZrO₂ on one electrode, beyond the usual shift between those films, 30% of the barriers differed by over 0.25 eV (14% of their mean), and the worst by 2.5 eV, which can reverse the change on switching. So such a difference may come from the face that was found, and not from the film or electrode.", "numerical_checks": {"polarised_upwards": "The relaxation took 6 DFT points, and left a largest force of 0.026 eV/Å. With the faces' tails fitted, r²SCAN+rVV10's voltage across the film, as the top's barrier less the bottom's, is -0.73 V, where a plain line gives -0.82. A single point with spin ended with no moment over 0.05 µB. A finer k-mesh moves PBEsol's barriers by up to 0.014 eV (0.4% of its gap), and the voltage across the film from -0.611 to -0.625 V (by 2%).", "polarised_downwards": "The relaxation took 10 DFT points, and left a largest force of 0.015 eV/Å. With the faces' tails fitted, r²SCAN+rVV10's voltage across the film, as the top's barrier less the bottom's, is -0.09 V, where a plain line gives 0.08. A single point with spin ended with no moment over 0.05 µB. A finer k-mesh moves PBEsol's barriers by up to 0.018 eV (0.5% of its gap), and the voltage across the film from -0.082 to -0.106 V (by 29%)."}, "the_film's_bulk": {"lattice": "stress-free", "atoms_in_its_cell": 12, "that_cell's_r²SCAN+rVV10_edges_A": [5.269, 5.059, 5.081], "angles_deg": [90.0, 90.0, 90.0], "gaps_eV": {"r²SCAN+rVV10": 4.39, "PBEsol": 3.83, "LDA": 3.79, "RPBE": 3.93, "TASK": 5.1, "HSE06": 5.53}, "the_polar_phase's_r²SCAN+rVV10_polarisation_across_the_film_uC_per_cm2": 54.3, "its_PBEsol_optical_permittivity": 5.43}, "the_electrodes": {"crystal": "bcc Mo", "face": "Mo(110)", "r²SCAN+rVV10_bulk_a_b_c_A": [3.14, 3.14, 3.14], "principal_strains_to_fit_the_film_percent": [3.0, 1.2], "atomic_planes": 5, "atoms_in_its_first_plane": {"Mo": 11}}, "on_switching": {"about": "Each polarity has its own lowest interfaces, so these include any change in their bonding or registry, which a real electrode may not follow. The effective screening length is ε₀ times the barrier's change over the displacement field's, and is negative where that bonding outweighs the imperfect screening.", "the_bottom_electrode": {"electron_barrier_with_the_polarisation_pointing_away_less_towards_it_eV": {"r²SCAN+rVV10": -0.04, "PBEsol": -0.03, "LDA": -0.02, "RPBE": -0.03, "TASK": -0.05, "the_methods_agree_in_sign": "too close to tell", "PBEsol_on_a_finer_k-mesh": -0.03}, "r²SCAN+rVV10_effective_screening_length_A": -0.003}, "the_top_electrode": {"electron_barrier_with_the_polarisation_pointing_away_less_towards_it_eV": {"r²SCAN+rVV10": 0.68, "PBEsol": 0.55, "LDA": 0.54, "RPBE": 0.58, "TASK": 0.82, "the_methods_agree_in_sign": "yes", "PBEsol_on_a_finer_k-mesh": 0.55}, "r²SCAN+rVV10_effective_screening_length_A": 0.061}, "built-in_voltage_as_the_top's_electron_barrier_less_the_bottom's_interpolated_to_no_displacement_field_V": {"r²SCAN+rVV10": -0.45, "PBEsol": -0.38, "LDA": -0.37, "RPBE": -0.39, "TASK": -0.51, "the_methods_agree_in_sign": "yes"}, "mean_of_the_two_electron_barriers_upwards_less_downwards_eV": {"r²SCAN+rVV10": -0.36, "PBEsol": -0.29, "LDA": -0.28, "RPBE": -0.31, "TASK": -0.44, "the_methods_agree_in_sign": "yes"}, "energy_polarised_upwards_less_downwards_J_per_m2": {"r²SCAN+rVV10": -0.06, "PBEsol": -0.12, "LDA": -0.19, "RPBE": 0.03, "the_methods_agree_in_sign": "no", "PBEsol_on_a_finer_k-mesh": -0.15}, "r²SCAN+rVV10_voltage_on_the_top_electrode_that_would_make_both_equally_stable_to_first_order_V": 0.06}, "what_the_change_does": {"about": "These are against the same capacitor with no change. The changed face was searched afresh, so they include any change in its reconstruction or registry, which can outweigh a small change's own effect. The O goes to O₂ and the N comes from N₂ at 0 K, with no zero-point energy or correction of the molecule's binding.", "without_the_change": "It stays polar, with 98% of the bulk's polarisation across its middle.", "polarised_upwards": {"outcome": "It stays polar, with 84% of the bulk's polarisation across its middle.", "shift_of_the_top's_electron_barrier_eV": {"r²SCAN+rVV10": -0.78, "PBEsol": -0.66, "LDA": -0.64, "RPBE": -0.68, "TASK": -0.92, "the_methods_agree_in_sign": "yes"}, "energy_of_the_change_eV_for_each_atom_replaced": {"r²SCAN+rVV10": 2.12, "PBEsol": 1.85, "LDA": 1.86, "RPBE": 2.13, "the_methods_agree_in_sign": "yes", "PBEsol_on_a_finer_k-mesh": 1.82}}, "polarised_downwards": {"outcome": "It stays polar, with 101% of the bulk's polarisation across its middle.", "shift_of_the_top's_electron_barrier_eV": {"r²SCAN+rVV10": -0.13, "PBEsol": -0.12, "LDA": -0.12, "RPBE": -0.12, "TASK": -0.12, "the_methods_agree_in_sign": "yes"}, "energy_of_the_change_eV_for_each_atom_replaced": {"r²SCAN+rVV10": 2.22, "PBEsol": 2.06, "LDA": 2.18, "RPBE": 2.08, "the_methods_agree_in_sign": "yes", "PBEsol_on_a_finer_k-mesh": 2.07}}}, "polarised_upwards": {"outcome": "It stays polar, with 84% of the bulk's polarisation across its middle.", "between_the_outermost_cation_planes_A": 17.64, "barriers_at_the_bottom_and_top_eV": {"HSE06's edges on r²SCAN+rVV10's line-up": {"for_electrons": [1.75, 1.02], "for_holes": [3.83, 4.56]}, "r²SCAN+rVV10": {"for_electrons": [1.34, 0.61], "for_holes": [3.1, 3.83]}, "PBEsol": {"for_electrons": [1.12, 0.51], "for_holes": [2.75, 3.36]}, "LDA": {"for_electrons": [1.08, 0.48], "for_holes": [2.75, 3.35]}, "RPBE": {"for_electrons": [1.17, 0.54], "for_holes": [2.8, 3.43]}, "TASK": {"for_electrons": [1.6, 0.75], "for_holes": [3.54, 4.39]}, "PBEsol_on_a_finer_k-mesh": {"for_electrons": [1.13, 0.51], "for_holes": [2.73, 3.36]}}, "upward_field_in_the_film_MV_per_cm": {"r²SCAN+rVV10": -4.1, "PBEsol": -3.5, "LDA": -3.4, "RPBE": -3.6, "TASK": -4.8}, "r²SCAN+rVV10_in_the_middle": {"upward_polarisation_of_its_structure_at_no_field_uC_per_cm2": 45.5, "upward_displacement_field_uC_per_cm2": 43.5, "strain_across_the_film_percent": 0.2}, "r²SCAN+rVV10_cation_planes_from_the_bottom": {"height_A": [0.0, 2.51, 5.06, 7.61, 10.16, 12.7, 15.28, 17.64], "cations'_offset_above_their_layer's_anions_A": [null, 0.23, 0.25, 0.25, 0.25, 0.25, 0.25, null], "that_offset_in_the_bulk_A": [0.29, 0.29, 0.29, 0.29, 0.29, 0.29, 0.29, 0.29], "states_at_the_Fermi_level_per_eV_and_cation": [0.1, 0.0072, 0.00045, 6.9e-05, 0.00028, 0.0035, 0.026, 0.2], "nearest_phase_of_each_pair_of_neighbouring_layers": ["polar upwards", "polar upwards", "polar upwards", "polar upwards", "polar upwards", "polar upwards", "polar upwards, but distorted"], "cations'_mean_Bader_charge_e": [2.43, 2.68, 2.68, 2.68, 2.68, 2.68, 2.66, 2.26]}, "r²SCAN+rVV10_interfaces": {"bottom": {"outermost_cations_to_the_electrode's_first_plane_A": 2.77, "that_plane's_buckling_A": 0.27, "outermost_non-metals'_heights_beyond_those_cations_A": {"O": [1.11, 1.16, 1.19, 1.33, 1.34, 1.47]}, "contacts_from_the_film_to_the_electrode": [{"pair": "O–Mo", "per_nm2": 18.8, "shortest_and_mean_A": [2.07, 2.19]}, {"pair": "Zr–Mo", "per_nm2": 27.5, "shortest_and_mean_A": [2.92, 3.42]}], "Bader_charge_of_the_electrode's_nearer_half_e_per_nm2": 2.88, "outermost_non-metals'_mean_Bader_charges_e": {"O": -1.25}, "search": "PET-MAD relaxed 192 structures, and DFT tried 4. In J/m² over the chosen one they had 0.00, 0.04, 0.07, 0.21 in r²SCAN+rVV10, roughly, and 0.00, 0.04, 0.13, 0.20 on PET-MAD."}, "top": {"outermost_cations_to_the_electrode's_first_plane_A": 2.54, "that_plane's_buckling_A": 0.38, "outermost_non-metals'_heights_beyond_those_cations_A": {"N": [1.11, 1.13, 1.19], "O": [0.82, 0.85, 0.92]}, "contacts_from_the_film_to_the_electrode": [{"pair": "N–Mo", "per_nm2": 11.3, "shortest_and_mean_A": [2.07, 2.17]}, {"pair": "O–Mo", "per_nm2": 7.5, "shortest_and_mean_A": [2.14, 2.18]}, {"pair": "Zr–Mo", "per_nm2": 27.5, "shortest_and_mean_A": [2.77, 3.22]}], "the_film_is_reconstructed_here": "Its atoms under the outermost cations lie up to 0.6 Å from the bulk's sites.", "Bader_charge_of_the_electrode's_nearer_half_e_per_nm2": 2.36, "outermost_non-metals'_mean_Bader_charges_e": {"N": -1.53, "O": -1.27}, "search": "PET-MAD relaxed 192 structures, and DFT tried 4. In J/m² over the chosen one they had 0.00, 0.15, 0.20, 0.46 in r²SCAN+rVV10, roughly, and 0.00, 0.09, 0.21, 0.56 on PET-MAD."}}, "r²SCAN+rVV10_structure": {"formula": "O93Zr48N3Mo55", "cell_A": [[5.269, 0.0, 0.0], [0.0, 15.177, 0.0], [-1.927, -4.105, 31.603]], "only_these_atoms_are_printed": "those from 0.7 Å inside the outermost cations' planes to 3.7 Å outside", "atoms_x_y_z_A": "Mo 3.41 13.19 -2.91; Mo 0.67 14.71 -2.90; Mo 2.13 6.36 -2.87; Mo 3.87 10.64 -2.83; Mo 4.94 5.03 -2.82; Mo 2.43 3.53 -2.72; Mo 1.52 9.34 -2.71; Mo 0.98 11.91 -2.71; Mo 3.00 0.78 -2.66; Mo 4.38 7.68 -2.65; Mo 5.20 2.12 -2.64; O 1.36 4.99 -1.47; O 4.15 3.70 -1.34; O 3.38 9.22 -1.33; O 0.71 13.48 -1.19; O 3.30 14.38 -1.16; O 0.63 8.36 -1.11; Zr 5.09 15.07 -0.06; Zr 2.46 7.70 -0.03; Zr 2.44 12.77 -0.02; Zr 5.10 10.06 -0.01; Zr 2.62 2.55 0.03; Zr 5.15 5.04 0.09; O 0.85 1.58 0.65; Zr 2.49 5.22 17.56; Zr 5.04 7.45 17.60; Zr 2.27 0.18 17.62; Zr 2.29 10.28 17.65; Zr 4.86 2.54 17.69; Zr 4.89 12.43 17.72; O 0.71 5.75 18.45; O 2.94 1.96 18.49; O 0.45 0.88 18.55; N 3.04 12.01 18.75; N 0.47 10.62 18.77; N 3.48 6.58 18.83; Mo 4.69 4.97 20.00; Mo 4.02 10.47 20.04; Mo 2.64 3.48 20.06; Mo 1.33 12.04 20.09; Mo 1.77 6.59 20.11; Mo 1.31 9.20 20.18; Mo 0.58 14.67 20.19; Mo 3.59 13.42 20.23; Mo 4.14 7.89 20.28; Mo 0.26 2.20 20.36; Mo 3.03 0.83 20.38"}}, "polarised_downwards": {"outcome": "It stays polar, with 101% of the bulk's polarisation across its middle.", "between_the_outermost_cation_planes_A": 17.67, "barriers_at_the_bottom_and_top_eV": {"HSE06's edges on r²SCAN+rVV10's line-up": {"for_electrons": [1.78, 1.7], "for_holes": [3.76, 3.84]}, "r²SCAN+rVV10": {"for_electrons": [1.37, 1.29], "for_holes": [3.03, 3.12]}, "PBEsol": {"for_electrons": [1.15, 1.06], "for_holes": [2.69, 2.77]}, "LDA": {"for_electrons": [1.1, 1.02], "for_holes": [2.7, 2.78]}, "RPBE": {"for_electrons": [1.2, 1.12], "for_holes": [2.74, 2.82]}, "TASK": {"for_electrons": [1.66, 1.58], "for_holes": [3.45, 3.53]}, "PBEsol_on_a_finer_k-mesh": {"for_electrons": [1.16, 1.06], "for_holes": [2.67, 2.78]}}, "upward_field_in_the_film_MV_per_cm": {"r²SCAN+rVV10": -0.5, "PBEsol": -0.5, "LDA": -0.5, "RPBE": -0.5, "TASK": -0.5}, "r²SCAN+rVV10_in_the_middle": {"upward_polarisation_of_its_structure_at_no_field_uC_per_cm2": -55.0, "upward_displacement_field_uC_per_cm2": -55.2, "strain_across_the_film_percent": -0.2}, "r²SCAN+rVV10_cation_planes_from_the_bottom": {"height_A": [0.0, 2.48, 5.01, 7.54, 10.08, 12.62, 15.17, 17.67], "cations'_offset_above_their_layer's_anions_A": [null, -0.3, -0.3, -0.3, -0.29, -0.29, -0.28, null], "that_offset_in_the_bulk_A": [-0.29, -0.29, -0.29, -0.29, -0.29, -0.29, -0.29, -0.29], "states_at_the_Fermi_level_per_eV_and_cation": [0.14, 0.007, 0.00065, 5.7e-05, 3.3e-05, 0.00033, 0.0044, 0.075], "cations'_mean_Bader_charge_e": [2.25, 2.67, 2.68, 2.68, 2.68, 2.68, 2.68, 2.45]}, "r²SCAN+rVV10_interfaces": {"bottom": {"outermost_cations_to_the_electrode's_first_plane_A": 2.54, "that_plane's_buckling_A": 0.42, "outermost_non-metals'_heights_beyond_those_cations_A": {"O": [0.23, 0.24, 0.48, 0.84, 0.86, 1.26]}, "contacts_from_the_film_to_the_electrode": [{"pair": "O–Mo", "per_nm2": 12.5, "shortest_and_mean_A": [2.1, 2.18]}, {"pair": "Zr–Mo", "per_nm2": 28.8, "shortest_and_mean_A": [2.79, 3.24]}], "the_film_is_reconstructed_here": "Its atoms under the outermost cations lie up to 0.8 Å from the bulk's sites.", "Bader_charge_of_the_electrode's_nearer_half_e_per_nm2": 0.5, "outermost_non-metals'_mean_Bader_charges_e": {"O": -1.26}, "search": "PET-MAD relaxed 192 structures, and DFT tried 4. In J/m² over the chosen one they had 0.16, 0.07, 0.00, 0.05 in r²SCAN+rVV10, roughly, and -0.09, -0.02, 0.00, 0.00 on PET-MAD."}, "top": {"outermost_cations_to_the_electrode's_first_plane_A": 2.84, "that_plane's_buckling_A": 0.3, "outermost_non-metals'_heights_beyond_those_cations_A": {"N": [1.46, 1.5, 1.6], "O": [1.26, 1.28, 1.69]}, "contacts_from_the_film_to_the_electrode": [{"pair": "O–Mo", "per_nm2": 8.8, "shortest_and_mean_A": [2.07, 2.16]}, {"pair": "N–Mo", "per_nm2": 11.3, "shortest_and_mean_A": [2.07, 2.13]}, {"pair": "Zr–Mo", "per_nm2": 26.3, "shortest_and_mean_A": [2.86, 3.46]}], "Bader_charge_of_the_electrode's_nearer_half_e_per_nm2": 3.96, "outermost_non-metals'_mean_Bader_charges_e": {"N": -1.45, "O": -1.24}, "search": "PET-MAD relaxed 192 structures, and DFT tried 4. In J/m² over the chosen one they had 0.00, 0.06, 0.07, 0.12 in r²SCAN+rVV10, roughly, and 0.00, 0.07, 0.09, 0.11 on PET-MAD."}}, "r²SCAN+rVV10_structure": {"formula": "O93Zr48N3Mo55", "cell_A": [[5.269, 0.0, 0.0], [0.0, 15.177, 0.0], [0.368, 6.755, 31.718]], "only_these_atoms_are_printed": "those from 0.7 Å inside the outermost cations' planes to 3.7 Å outside", "atoms_x_y_z_A": "Mo 5.18 12.23 -2.73; Mo 2.71 10.75 -2.69; Mo 1.21 3.87 -2.59; Mo 0.87 6.64 -2.58; Mo 2.18 13.51 -2.57; Mo 3.78 5.24 -2.56; Mo 1.54 1.13 -2.56; Mo 3.91 2.46 -2.55; Mo 4.53 14.99 -2.47; Mo 3.13 7.88 -2.37; Mo 0.43 9.53 -2.31; O 4.26 11.02 -1.26; O 3.54 13.72 -0.86; O 3.81 3.80 -0.84; O 1.14 3.98 -0.48; O 3.24 8.20 -0.24; O 0.66 9.35 -0.23; Zr 5.24 2.43 -0.09; Zr 2.54 0.19 -0.08; Zr 2.52 5.32 -0.08; Zr 5.18 7.49 -0.01; Zr 2.60 10.08 0.07; Zr 5.18 12.74 0.19; O 1.95 4.15 16.98; O 4.51 13.56 16.99; O 1.88 14.21 16.99; O 4.54 8.56 16.99; O 4.56 3.45 17.00; Zr 0.17 10.28 17.64; Zr 2.76 7.54 17.66; Zr 0.08 0.06 17.68; Zr 0.26 5.13 17.68; Zr 2.78 12.53 17.69; Zr 2.84 2.43 17.70; O 3.89 10.92 18.93; O 1.20 11.90 18.95; N 1.48 6.46 19.13; N 4.06 1.02 19.17; N 1.36 2.43 19.28; O 0.82 9.26 19.36; Mo 2.68 5.18 20.37; Mo 5.01 6.34 20.41; Mo 0.52 0.96 20.48; Mo 2.09 7.93 20.50; Mo 3.42 14.69 20.51; Mo 4.30 9.22 20.51; Mo 1.14 13.44 20.52; Mo 0.24 3.69 20.52; Mo 3.09 2.36 20.54; Mo 4.00 12.09 20.63; Mo 1.58 10.68 20.68"}}, "run_times": ["r²SCAN+rVV10 relaxation of the film's bulk crystal in VASP (12 atoms): 608 s on 32 vCPUs (AMD EPYC).", "r²SCAN+rVV10, PBEsol, LDA, RPBE, TASK band edges of the film's bulk crystal in VASP (12 atoms): 92 s on 32 vCPUs (AMD EPYC).", "HSE06 band edges of the film's bulk crystal in VASP (12 atoms): 2,387 s on 32 vCPUs (AMD EPYC).", "r²SCAN+rVV10 Berry phases and PBEsol optical permittivity of the film's bulk crystal in VASP (12 atoms): 736 s on 32 vCPUs (AMD EPYC).", "r²SCAN+rVV10 relaxation of an electrode's bulk crystal in VASP (2 atoms): 164 s on 16 vCPUs (AMD EPYC).", "r²SCAN+rVV10 relaxation and single points of a molecule in VASP, 2 runs (2 atoms): 178 to 313 s each on 16 vCPUs (AMD EPYC).", "search for an interface's structure with the learned potential PET-MAD, 4 runs (127 atoms): 561 to 710 s each on 32 vCPUs (AMD EPYC, Intel Xeon).", "first relaxation of a capacitor with the learned potential PET-MAD, 18 runs (163 to 199 atoms): 13 to 83 s each on 8 vCPUs (AMD EPYC, Intel Xeon).", "r²SCAN+rVV10 relaxation of a capacitor in VASP, with steps from PET-MAD, 20 runs (163 to 199 atoms): 1,528 to 6,405 s each on 32 vCPUs (AMD EPYC, Intel Xeon).", "r²SCAN+rVV10 single point of a capacitor in VASP, with Bader charges by critic2, 3 runs (199 atoms): 1,046 to 1,277 s each on 32 vCPUs (AMD EPYC).", "PBEsol, LDA, RPBE single points of a capacitor in VASP, 3 runs (199 atoms): 1,063 to 1,958 s each on 32 vCPUs (AMD EPYC, Intel Xeon).", "PBEsol single point of a capacitor in VASP, 3 runs (199 atoms): 1,177 to 1,866 s each on 32 vCPUs (AMD EPYC, Intel Xeon).", "r²SCAN+rVV10 single point of a capacitor with spin in VASP, 3 runs (199 atoms): 2,459 to 4,009 s each on 32 vCPUs (AMD EPYC).", "TASK single point of a capacitor in VASP, 3 runs (199 atoms): 1,078 to 1,677 s each on 32 vCPUs (AMD EPYC, Intel Xeon).", "r²SCAN+rVV10 band edges and Berry phase of a crystal that repeats the film's middle in VASP, 3 runs (12 atoms): 98 to 114 s each on 32 vCPUs (AMD EPYC, Intel Xeon)."]}